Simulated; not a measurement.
{"formula": "TaRuPtCu", "space_group": "F-43m", "property": "plasma frequency and Fermi velocity", "method": {"name": "r²SCAN", "program": "The DFT code and BoltzTraP2 26.3.1", "known_error": "In our tests on 28 metals, its plasma frequencies missed the measured ones by 13% in the median and were mostly too high, most of all in the magnets Fe and FeSn, at 1.7 and 2.6 times the measured."}, "notes": ["BoltzTraP2 interpolated the bands from 286 irreducible k-points. The sums over the Fermi surface are at 300 K, without spin–orbit coupling. The plasma frequency is Drude's, unscreened. All electrons are taken to have one mean free path λ, which isn't calculated. Correlations that make electrons heavier are left out."], "structure": {"cell": {"a": 6.152}, "sites": [["Ta", "4a", 0, 0, 0], ["Ru", "4c", 0.25, 0.25, 0.25], ["Pt", "4d", 0.75, 0.75, 0.75], ["Cu", "4b", 0.5, 0.5, 0.5]], "relaxed_in": "r²SCAN", "starting_structure": "a calculated one from the Alexandria database"}, "values": {"plasma_frequency_eV": 2.76, "rms_fermi_velocity_1e5_m_per_s": 5.8, "resistivity_times_mean_free_path_1e-16_ohm_m2": 40.2}, "ground_state": {"method": "r²SCAN", "program": "dft", "energy_above_hull_meV_per_atom": 72, "magnetic_order": "none"}, "notes_on_the_results": {"notes": ["On their own k-mesh, these sums have 0.13 states per eV and atom at the Fermi level."]}, "run_times": {"this_property": ["r²SCAN single point with band energies, 5 runs (4 atoms, 9×9×9 k-mesh): from 8 s (bands at 56 k-points) to 26 s (bands at 320 k-points) on 4 vCPUs (Intel Xeon), summing to 84 s.", "BoltzTraP2, band interpolation and Boltzmann transport, 3 runs (4 atoms, 5 bands): from 7 s (56 irreducible k-points) to 10 s (286 irreducible k-points) on 4 vCPUs (AMD EPYC), summing to 24 s.", "Together these used 7.2 vCPU-minutes."]}}